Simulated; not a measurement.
{"formula": "NiPd2Se4", "space_group": "C2/m", "property": "electric field gradients and quadrupole couplings", "method": {"name": "r²SCAN", "program": "our DFT code", "known_error": "In our tests on 74 crystals, 83 quadrupole couplings of various elements lay typically 10% from the measured ones, and within 25% four times in five, though small ones can be far off."}, "notes": ["The gradients are for atoms at rest. Vzz is the tensor's principal value of largest size. A coupling is the size of eQVzz/h, for the isotope's tabulated quadrupole moment Q (Stone, IAEA, INDC(NDS)-0833, 2021). A site's number counts its element's sites in the structure's order.", "The gradient at Ni is less sure than the known error says. In our repeats of gradients over 0.3 × 10²¹ V/m² that passed our other checks, our DFT code's and VASP's sizes differed by over a quarter at 17 of 48 sites of Ni and 12 of 44 of Ir, against 4% of all others."], "caution": "Some of these results are doubtful; see the notes after them.", "structure": {"cell": {"a": 12.374, "b": 3.776, "c": 6.389, "beta": 120.41}, "sites": [["Ni", "2a", 0, 0, 0], ["Pd", "4i", 0.2637, 0, 0.2831], ["Se", "4i", 0.1073, 0, 0.4392], ["Se", "4i", 0.3713, 0, 0.0237]], "relaxed_in": "r²SCAN", "starting_structure": "a calculated one from the Alexandria database"}, "values": {"sites": {"Ni": {"Vzz_1e21_V_per_m2": 2.9, "asymmetry": 0.92, "Vzz_axis": "towards a neighbouring Se", "isotope": "61Ni", "quadrupole_coupling_size_MHz": 11.4, "highest_NQR_line_MHz": 6.45}, "Pd": {"Vzz_1e21_V_per_m2": null}, "Se1": {"Vzz_1e21_V_per_m2": -8.49, "asymmetry": 0.48}, "Se2": {"Vzz_1e21_V_per_m2": -8.2, "asymmetry": 0.19}}}, "ground_state": {"method": "r²SCAN", "program": "our DFT code", "energy_above_hull_meV_per_atom": 69, "magnetic_order": "none", "kind_of_order_is_decided_in_this_method": false}, "notes_on_the_results": {"notes": ["In 10²¹ V/m², Vzz comes out as −0.98 (asymmetry 0.92) at Pd. That isn't given as a value, since it's what is left of large parts that cancel, on which our codes have disagreed.", "By Löwdin's projections, Ni's d orbitals hold 8.81 electrons, and dxy + dx²−y² − (dxz + dyz)/2 − dz² is +0.14, with z along the axis of Vzz. These counts move charge from anions to cations, so they compare only between sites with like neighbours, and to about 0.03 electron. A positive imbalance makes Vzz more positive, but uneven p orbitals, which aren't counted, often outweigh it.", "At Se1 and Se2, a coarser mesh of k-points may change the gradient by up to a quarter, or by 0.04 × 10²¹ V/m² where it is small.", "Where the asymmetry is near 1, Vzz's sign and axis say little.", "The remaining notes are on the crystal's structure and ground state.", "Another structure of this formula, one from Alexandria in space group Imma, lies 42 meV per atom below the crystal.", "The magnetic order is undecided, since the lowest states are too close to rank with confidence."]}, "run_times": {"this_property": ["Our DFT code, r²SCAN single point with electric field gradients, 2 runs (7 atoms): 20 s (1,536 k-points) and 34 s (3,072 k-points) on 16 vCPUs (AMD EPYC).", "Our DFT code, r²SCAN single point (7 atoms, 768 k-points): 24 s on 16 vCPUs (Intel Xeon).", "Together these used 21 vCPU-minutes."]}}